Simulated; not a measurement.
{"material": "A free film of polar orthorhombic (Pca2₁) Hf0.5Zr0.5O2 with (100) faces, 6 layers of cations thick, at its crystal's own lattice, with 2 × (O replaced by 2 F) on each face of the cell", "series": ["A free film of polar orthorhombic (Pca2₁) Hf0.5Zr0.5O2 with (100) faces, 6 layers of cations thick, at its crystal's own lattice, with both faces ended alike. What changes is the ending.", "A free film of a compound in the phase polar orthorhombic (Pca2₁) with (100) faces, 6 layers of cations thick, at its crystal's own lattice, with 2 × (O replaced by 2 F) on each face of the cell. What changes is the compound.", "A free film of Hf0.5Zr0.5O2 with faces that come from the fluorite cube's {100}, 6 layers of cations thick, at its crystal's own lattice, with 2 × (O replaced by 2 F) on each face of the cell. What changes is the phase and its face.", "A free film of polar orthorhombic (Pca2₁) Hf0.5Zr0.5O2 with (100) faces, 6 layers of cations thick, at its crystal's own lattice, with n × (O replaced by 2 F) on each face of the cell. What changes is the number n.", "A free film of polar orthorhombic (Pca2₁) Hf0.5Zr0.5O2 with (100) faces, at its crystal's own lattice, with 2 × (O replaced by 2 F) on each face of the cell. What changes is the thickness."], "method": "Plane-wave PAW DFT in VASP 6.6.1, with static nuclei and a 600 eV cutoff, on a neutral periodic film of Zr6Hf6O20F8 with 14 Å of vacuum and a dipole correction. It was cut from the crystal's r²SCAN+rVV10 structure (indexed on a cell of 5.248, 5.039 and 5.061 Å at 90.0°, 90.2° and 90.0°), with a face of 5.039 × 5.061 Å at 90.0°. Hf and Zr fill alternate planes, which cross the film. Energies are on a 2×2 k-mesh that is shifted off Γ. Levels are on a 2×2 one with Γ, which can miss a band's edge, and so are HSE06's energies, as differences from r²SCAN+rVV10's. One-shot HSE06 is HSE06's energy and levels on r²SCAN+rVV10's orbitals, without self-consistency. There is no vibrational energy, substrate or electrode. The learned potential PET-MAD, with an electrostatic term of ours, relaxed 1038 arrangements of a face on 1 cut of the crystal, with the inside held, and then 20 whole films. With its steps, r²SCAN+rVV10 relaxed 2 structures, and this is the lowest that keeps the phase. The others ended +0.09 eV from it. No larger cell was searched, and no other phase unless the film fell into it. Every atom was free, with no symmetry. The other functionals' values are single points on that structure and on its crystal's. By our own marks, a film keeps its phase if at most a twentieth of its middle layers' bonds break, as few are new, and as vectors they lie within 0.35 Å of the crystal's on average. A bond that moves by over 1.2 Å counts as broken.", "known_errors": ["We have no measured energy for this sort of ending.", "The crystals' ionisation energies in HSE06, one-shot or self-consistent, against 9 from photoemission on oxides and GaN: 7% off on average (our mark is 10%), and 3 are too large in size; the changes between them are 71% off (mark 50%), and 24 of 27 go the right way. This missed our marks.", "A search with twice the effort, from another seed, found a lower form, by over 0.02 J/m², in 3 of 34 films with an ending or moved ions that keep their phase. The largest gain was 0.09 J/m², or 8% of their mean surface energy.", "The records give the forms so found, but a film with no such start may have missed as much.", "In PBEsol, Quantum ESPRESSO's energies for each area differ from VASP's by 1.1% on average, in 82 of our bare films.", "On average over the 306 of our bare Hf0.5Zr0.5O2 films that had both, one-shot HSE06 differs from self-consistent HSE06 by 0.2% in the energy for each area, +0.05 eV (+0.6%) in the ionisation energy and +0.13 eV (+2.4%) in the gap."], "doubts": ["Some of these results are doubtful; see the notes after them."], "thickness_at_the_crystal's_density_nm": 1.57, "r²SCAN+rVV10_phase": "Of the 42 bonds that its middle has as cut, it has broken 0, and it has made 0 new. As vectors they lie 0.01 Å from the crystal's. The coordination there is 6.8. So it keeps its phase.", "energies": {"about": "The film's energy over that of its crystal and the gases, for the area of its two faces, so it's their mean. The cell takes up 8 HF and gives off 4 H2O, as free molecules at 0 K.", "surface_energy_J_per_m2": {"r²SCAN+rVV10": -1.089, "r²SCAN": -1.237, "PBEsol": -1.025, "LDA": -1.154, "one-shot HSE06": -1.088, "HSE06": -1.093}, "the_compound's_usual_phase": "monoclinic (P2₁/c)", "the_film's_energy_over_that_phase's_crystal_and_the_gases_meV_per_cation": {"r²SCAN+rVV10": -250.3, "r²SCAN": -273.5, "PBEsol": -216.8, "LDA": -262.8, "one-shot HSE06": -222.5, "HSE06": -223.3}, "its_own_crystal's_part_of_that_meV_per_cation": {"r²SCAN+rVV10": 38.7, "r²SCAN": 54.6, "PBEsol": 55.2, "LDA": 43.3, "one-shot HSE06": 66.1, "HSE06": 66.5}, "coverage": "7.84 × (O replaced by 2 F) per nm²", "energy_of_the_change_from_the_bare_film_eV": {"for": "each (O replaced by 2 F)", "r²SCAN+rVV10": -2.358, "r²SCAN": -2.259, "PBEsol": -2.045, "LDA": -2.368, "one-shot HSE06": -2.021, "HSE06": -2.022, "methods_agree_on_the_sign": "yes"}}, "r²SCAN+rVV10_stress": {"about": "The film's stress beyond its crystal's, as the mean of its two faces. It's positive where a face would shrink, and x is along the cell's first axis.", "surface_stress_N_per_m": {"xx": 0.36, "yy": -0.56, "xy": 0.76}}, "r²SCAN+rVV10_polarisation": {"the_crystal's_bound_charge_by_formal_charges": "0.04 e on each face of the cell (3 μC/cm²), positive on the top", "cations'_mean_shift_against_the_anions_along_x_y_and_the_normal_A": {"in_the_crystal": [0.0, -0.288, 0.015], "in_the_film's_middle": [-0.001, -0.291, 0.006]}, "about_that_shift": "The film's is the crystal's, plus the mean change in each middle cation's offset from the centre of the 8 anions that are its nearest in the unstrained crystal.", "that_shift_in_the_middle_along_the_crystal's_as_percent_of_it": 101}, "levels_eV": {"the_top's_vacuum_over_the_bottom's": {"r²SCAN+rVV10": -0.11, "r²SCAN": -0.11, "PBEsol": -0.09, "LDA": -0.1, "HSE06": -0.14}, "about_the_edges": "Against the vacuum beside each face. The film's own edges are its last filled and first empty levels, wherever in the film they lie. The crystal's edges are those of the bulk, placed by the mean potential at the middle layers' cations, so they leave out surface states and confinement.", "the_film's_own_edges": {"r²SCAN+rVV10": {"top": {"ionisation_energy": 9.46, "electron_affinity": 4.92}, "bottom": {"ionisation_energy": 9.57, "electron_affinity": 5.03}, "gap": 4.54}, "one-shot HSE06": {"top": {"ionisation_energy": 10.22, "electron_affinity": 4.45}, "bottom": {"ionisation_energy": 10.34, "electron_affinity": 4.56}, "gap": 5.78}, "HSE06": {"top": {"ionisation_energy": 10.33, "electron_affinity": 4.64}, "bottom": {"ionisation_energy": 10.47, "electron_affinity": 4.78}, "gap": 5.69}}, "the_crystal's_edges": {"r²SCAN+rVV10": {"top": {"ionisation_energy": 9.35, "electron_affinity": 4.87}, "bottom": {"ionisation_energy": 9.47, "electron_affinity": 4.98}, "gap": 4.49}, "one-shot HSE06": {"top": {"ionisation_energy": 10.1, "electron_affinity": 4.4}, "bottom": {"ionisation_energy": 10.22, "electron_affinity": 4.51}, "gap": 5.71}, "HSE06": {"top": {"ionisation_energy": 10.21, "electron_affinity": 4.6}, "bottom": {"ionisation_energy": 10.35, "electron_affinity": 4.73}, "gap": 5.62}}, "change_in_the_crystal's_ionisation_energy_from_the_bare_film_as_the_faces'_mean": {"r²SCAN+rVV10": 1.53, "one-shot HSE06": 1.52, "HSE06": 1.65, "methods_agree_on_the_sign": "yes"}}, "r²SCAN+rVV10_structure": {"about": "Coordinations are Hoppe's effective ones, with their weighted bond lengths. An anion's charge is Bader's, with its hydrogens'. A face's anions are those down to 1.2 Å under its outer layer of cations.", "space_group_within_0.05_A": "P1", "its_cut_leaves_two_like_faces": true, "the_crystal": {"coordination": 6.8, "bond_A": 2.139, "bader_charge_e": 2.67, "anions": ["4 O on 3 cations at 2.11 Å, -1.33 e", "4 O on 4 cations at 2.18 Å, -1.34 e"]}, "layers_of_cations_from_the_top": {"coordination": [6.6, 6.8, 6.8, 6.8, 6.8, 6.5], "bond_A": [2.09, 2.142, 2.14, 2.14, 2.142, 2.085], "bader_charge_e": [2.76, 2.67, 2.67, 2.67, 2.67, 2.76]}, "spacings_between_them_A": [2.646, 2.623, 2.623, 2.623, 2.652], "their_changes_from_the_crystal's_percent": [0.8, 0.0, 0.0, 0.0, 1.1], "each_face's_anions_and_any_foreign_ones_inside": {"top": ["1 F on 1 cation at 1.90 Å, -0.67 e", "3 F on 2 cations at 2.09 Å, -0.73 e", "1 O on 3 cations at 2.12 Å, -1.33 e"], "bottom": ["1 F on 1 cation at 1.89 Å, -0.65 e", "3 F on 2 cations at 2.10 Å, -0.74 e", "1 O on 3 cations at 2.12 Å, -1.33 e"]}, "cell_A": [[5.039, 0.0, 0.0], [0.0, 5.061, 0.0], [0.0, 0.0, 31.0]], "fractional_positions": {"F": "0.0776 0.1496 0.7736; 0.5196 0.9487 0.7494; 0.5827 0.4460 0.7488; 0.0868 0.5960 0.7308; 0.0818 0.1179 0.2711; 0.5888 0.9607 0.2538; 0.5251 0.4582 0.2530; 0.0876 0.6760 0.2264", "Hf": "0.2664 0.2184 0.7218; 0.7292 0.2209 0.6337; 0.2669 0.2217 0.5489; 0.7290 0.2239 0.4643; 0.2677 0.2265 0.3799; 0.7232 0.2315 0.2977", "Zr": "0.7254 0.7212 0.7051; 0.2657 0.7204 0.6224; 0.7316 0.7223 0.5380; 0.2640 0.7248 0.4534; 0.7310 0.7286 0.3686; 0.2630 0.7297 0.2797", "O": "0.9362 0.0832 0.6903; 0.4479 0.4697 0.6718; 0.4649 0.9712 0.6682; 0.9190 0.5846 0.6498; 0.0673 0.0871 0.6053; 0.5405 0.4695 0.5882; 0.5371 0.9731 0.5835; 0.0735 0.5847 0.5652; 0.9284 0.0884 0.5206; 0.4574 0.4719 0.5038; 0.4583 0.9753 0.4989; 0.9230 0.5868 0.4805; 0.0683 0.0911 0.4360; 0.5374 0.4741 0.4192; 0.5391 0.9775 0.4145; 0.0721 0.5904 0.3957; 0.9224 0.0968 0.3519; 0.4643 0.4763 0.3346; 0.4470 0.9808 0.3306; 0.9317 0.5935 0.3105"}}, "notes_on_the_results": {"doubts": ["The bare film that its change counts from is only metastable, 0.04 J/m² over one that has left the phase, in r²SCAN+rVV10."]}, "run_times": ["a crystal's r²SCAN+rVV10 relaxation in VASP, with steps from PET-MAD, 2 runs (12 atoms): 255 to 281 s each on 16 vCPUs (AMD EPYC, Intel Xeon).", "a search of the faces with the learned potential PET-MAD, 5 runs (36 to 40 atoms): 140 to 308 s each on 16 vCPUs (AMD EPYC, Intel Xeon).", "a film's r²SCAN+rVV10 relaxation in VASP, with steps from PET-MAD, 4 runs (36 to 40 atoms): 528 to 964 s each on 16 vCPUs (AMD EPYC, Intel Xeon).", "relaxations with the learned potential PET-MAD, 3 runs (36 to 40 atoms): 28 to 48 s each on 8 vCPUs (Intel Xeon).", "a film's single points in VASP, in r²SCAN+rVV10, r²SCAN, PBEsol and the LDA, with Bader's charges by critic2, 2 runs (36 to 40 atoms): 488 to 790 s each on 16 vCPUs (AMD EPYC).", "a film's one-shot HSE06 single point in VASP, after one in r²SCAN+rVV10, 2 runs (36 to 40 atoms): 352 to 374 s each on 16 vCPUs (AMD EPYC, Intel Xeon).", "a film's HSE06 single point in VASP, after one in r²SCAN+rVV10, 2 runs (36 to 40 atoms): 1,780 to 2,440 s each on 32 vCPUs (AMD EPYC).", "a crystal's single points in VASP, in r²SCAN+rVV10, r²SCAN, PBEsol and the LDA, with Bader's charges by critic2 (12 atoms): 170 s on 8 vCPUs (AMD EPYC).", "a crystal's one-shot HSE06 single point in VASP, after one in r²SCAN+rVV10, 3 runs (12 atoms): 130 to 210 s each on 8 vCPUs (AMD EPYC).", "a crystal's HSE06 single point in VASP, after one in r²SCAN+rVV10 (12 atoms): 836 s on 16 vCPUs (AMD EPYC).", "a crystal's single points in VASP, in r²SCAN+rVV10, r²SCAN, PBEsol and the LDA, with Bader's charges by critic2, 2 runs (12 atoms): 169 to 322 s each on 16 vCPUs (AMD EPYC).", "a crystal's HSE06 single point in VASP, after one in r²SCAN+rVV10, 2 runs (12 atoms): 929 to 1,161 s each on 32 vCPUs (AMD EPYC).", "a molecule's r²SCAN+rVV10 relaxation in VASP, and its single points in the other functionals, 2 runs (2 to 3 atoms): 457 to 496 s each on 16 vCPUs (AMD EPYC)."]}